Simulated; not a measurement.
{"material": "amorphous SiO₂/largely crystalline HfO₂ with an oxide layer of Ho", "family": "dipole layers between amorphous silica and largely crystalline hafnia", "design": {"dopant": "Ho", "codopant": null, "share": 50}, "added_cations_1e14_per_cm2": {"Ho": 7.26}, "method": "Learned potentials made this structure. NEP89 quenched the two films, and PET-MAD relaxed them, and then, with every mass set to 25 u, melted the middle of the stack at 5000 K, held it at 3200 K for 4.5 ps, cooled it to 1400 K in 9 ps and then to 100 K, and relaxed it. r²SCAN in our DFT code at 500 eV (PAW, Γ point, dipole correction) then relaxed it for up to 12 steps, towards 0.12 eV/Å. Atoms tagged 0 stayed where the potentials put them, and those tagged 2 moved as one body. The undoped stacks' and crystalline oxides' values were calculated beforehand in our DFT code, with the same PAW files. A threshold shift is the vacuum step of a blank, which is the same stack with a layer of HfO₂, less this stack's. The learned potential is poor for open 4f shells, so it melted Y in place of Ho, and only the DFT relaxation tells the two apart. There Ho is trivalent, with its 4f electrons held in the core, so their levels are left out of the gap.", "check_against_measurements": "This method missed its check: for six elements, differences between mean shifts were 0.32 V off, where 0.25 was allowed and predicting no change gives 0.44. That supports a large change's direction, and not its size. The other quantities are unchecked. No measured shift was compared for Ho.", "limits": "There is no silicon channel, gate metal or fixed charge, and the layer was put at the interface by hand. The potentials have no explicit long-range electrostatics. PET-MAD's energies favour large dipoles more than r²SCAN's do, so it probably exaggerates differences between layers. The slab's free faces can set its gap. The melt's height is fixed by an assumed volume for each oxide, which the added thickness mostly repeats.", "note": "This is one small glass. Its step scatters from glass to glass by 0.6 to 1.2 V, depending on the layer, so only the mean of many is a prediction. A state's shares are as our DFT code divides it among the atoms, and another division would give other shares.", "caution": "Some of these results are doubtful; see the notes after them.", "zero_of_the_shifts": "The blank only adds HfO₂ to HfO₂, which should shift nothing, yet its vacuum step lies 0.26 ± 0.05 V from that of the stack with no layer, for an unknown cause. So the zero of these shifts is unsure by about that much, and those from the blank were mostly more negative than the measured ones.", "threshold_shift_of_all_cells_V": {"mean": -0.288, "standard_error": 0.065, "cells": 128, "mean_from_the_stack_with_no_layer": -0.023}, "r2SCAN": {"vacuum_step_hafnia_less_silica_eV": -3.091, "slab_gap_eV": 2.713, "highest_filled_state_shares": {"O": 0.95, "Si": 0.03, "Hf": 0.0, "Ho": 0.02}, "lowest_empty_state_shares": {"O": 0.41, "Si": 0.0, "Hf": 0.59, "Ho": 0.0}, "threshold_shift_V": 1.752, "largest_force_left_eV_per_angstrom": 0.097, "dopants": {"Ho": {"effective_coordination_number": 5.1, "oxygen_bond_angstrom": 2.232, "share_of_its_oxygens_on_Si": 0.56, "share_of_its_oxygens_on_Hf": 0.44}}, "Si_O_Si_bridges": 37, "oxygens_on_one_Si": 22, "O_O_bonds": 0}, "structure_from_the_learned_potentials": {"cell_angstrom": [10.5, 10.5, 30.0], "elements": "O Si O O O O Si O O O Si O O O Si O O Si O Si O Si O O O Si O Si Si O Si Si O O O O Si O O O O O Si O O O O O Si Si Si Si O O O O O O O O Si O O Si Si Si O O Si O Si O Hf O O O Hf Hf Hf O O O Hf Hf O O O Hf Hf O O Hf O O O O Hf O O Hf Hf Hf O O O O O O Hf O Hf O O O O O Hf O Hf Hf O Hf O Hf O O O O O O Hf O Hf O O O O O Hf Hf O O O O O O Ho O Ho Ho O Ho O Ho O Ho O O O Ho O O Ho O", "tags": "10101111011001011011101010001011110111000010000100101010010000010110110022222221112212211212111112211222112221112121212121212121221122121211121111111111111111111111", "positions_angstrom": [[9.589, 1.012, 15.804], [9.276, 6.598, 9.116], [1.917, 8.561, 13.247], [2.996, 5.014, 5.399], [9.081, 0.666, 13.369], [5.458, 7.382, 14.635], [1.999, 5.026, 15.04], [1.32, 0.637, 13.585], [1.563, 6.036, 7.13], [8.88, 6.066, 10.642], [1.484, 9.967, 12.494], [9.256, 2.443, 7.684], [2.486, 1.594, 9.124], [6.384, 7.869, 17.476], [8.118, 1.306, 7.573], [8.064, 0.452, 11.107], [9.384, 4.05, 12.661], [5.619, 5.34, 8.67], [4.682, 8.632, 11.485], [4.123, 9.936, 10.77], [6.826, 3.798, 19.267], [3.418, 9.474, 7.653], [6.961, 4.995, 12.224], [8.483, 7.932, 8.598], [7.437, 10.038, 15.276], [4.455, 5.193, 6.102], [5.246, 6.572, 5.74], [1.819, 4.564, 6.467], [8.962, 10.422, 14.821], [4.248, 5.209, 7.76], [6.487, 2.864, 17.932], [1.405, 2.517, 9.96], [0.876, 3.756, 18.707], [2.133, 3.385, 11.21], [0.328, 7.123, 9.063], [5.376, 5.088, 10.225], [8.937, 10.05, 12.105], [4.539, 3.776, 12.329], [0.644, 3.569, 8.971], [4.739, 2.2, 7.816], [10.146, 8.079, 6.689], [4.772, 8.794, 7.078], [9.933, 3.615, 17.903], [6.522, 4.073, 8.151], [7.016, 1.912, 6.539], [3.622, 9.763, 9.256], [6.17, 6.789, 8.198], [5.334, 0.55, 10.733], [5.922, 2.996, 7.06], [5.887, 7.631, 6.825], [6.788, 1.21, 10.492], [8.675, 8.676, 7.172], [2.129, 4.031, 13.689], [8.685, 10.321, 7.221], [0.33, 1.71, 10.801], [0.257, 4.085, 6.364], [2.465, 3.141, 6.988], [8.049, 8.84, 12.586], [2.119, 8.528, 7.506], [7.323, 1.287, 8.987], [10.026, 3.853, 7.817], [3.101, 0.407, 6.92], [5.366, 3.873, 5.8], [5.867, 4.098, 11.436], [0.922, 7.451, 7.569], [8.57, 5.377, 12.109], [8.76, 6.31, 13.412], [9.201, 5.213, 8.217], [2.994, 4.326, 12.242], [6.617, 2.746, 11.011], [3.167, 1.871, 7.668], [7.318, 8.254, 6.335], [9.695, 2.489, 23.071], [8.34, 9.492, 24.532], [3.09, 5.988, 24.541], [8.34, 5.988, 24.533], [9.708, 5.987, 23.064], [7.039, 4.236, 24.17], [9.708, 9.49, 23.063], [9.919, 5.572, 20.969], [1.926, 1.269, 17.148], [9.215, 9.322, 20.94], [1.793, 7.738, 24.171], [7.045, 7.739, 24.163], [8.886, 10.055, 18.246], [8.282, 0.752, 22.581], [5.89, 2.49, 24.599], [8.347, 4.428, 20.51], [7.514, 8.065, 20.664], [3.032, 4.231, 22.59], [9.036, 4.831, 18.531], [1.785, 0.74, 24.178], [0.919, 9.234, 17.498], [1.682, 9.191, 20.686], [4.371, 9.543, 20.942], [6.842, 9.908, 20.136], [3.152, 7.798, 20.423], [0.638, 2.489, 24.601], [5.561, 4.236, 22.786], [1.359, 4.54, 20.594], [5.002, 4.58, 19.892], [4.456, 5.989, 23.069], [0.312, 4.236, 22.788], [5.9, 5.994, 24.591], [3.178, 8.915, 15.893], [1.316, 2.637, 21.156], [3.044, 7.741, 22.587], [5.56, 0.743, 22.787], [4.444, 2.49, 23.078], [4.311, 6.14, 20.967], [2.969, 9.893, 17.528], [5.324, 5.591, 18.138], [5.901, 9.487, 24.593], [9.007, 2.539, 20.917], [5.571, 7.74, 22.775], [7.19, 3.488, 16.668], [7.038, 0.741, 24.17], [3.071, 1.037, 19.394], [4.455, 9.49, 23.071], [10.471, 0.627, 17.477], [3.081, 2.492, 24.559], [1.77, 0.762, 20.836], [8.282, 4.23, 22.582], [5.076, 0.697, 19.891], [0.648, 5.992, 24.595], [0.179, 0.498, 19.652], [3.089, 9.492, 24.543], [4.925, 2.508, 20.869], [0.312, 0.743, 22.788], [3.031, 0.752, 22.592], [7.332, 6.134, 17.928], [6.956, 5.996, 20.496], [1.787, 4.236, 24.177], [8.332, 2.49, 24.55], [8.05, 6.254, 16.123], [0.322, 7.739, 22.778], [2.557, 4.162, 16.316], [8.295, 7.741, 22.577], [8.629, 0.729, 19.982], [2.78, 2.993, 17.854], [8.52, 7.47, 19.098], [0.648, 9.486, 24.594], [3.09, 4.196, 19.509], [0.546, 5.763, 15.117], [2.944, 6.354, 15.002], [4.828, 2.841, 17.991], [8.978, 4.688, 15.005], [2.736, 10.396, 11.532], [0.092, 8.35, 19.424], [1.144, 8.02, 15.179], [10.223, 3.6, 16.355], [6.897, 9.928, 17.365], [1.597, 6.574, 20.051], [7.56, 7.838, 14.383], [3.008, 5.874, 12.007], [4.461, 7.105, 16.541], [3.41, 8.143, 18.473], [9.337, 2.164, 18.339], [4.857, 10.462, 17.954], [3.9, 7.489, 13.052], [6.862, 1.408, 18.686], [0.005, 9.682, 11.771], [0.367, 2.358, 12.784], [9.713, 8.978, 14.936]]}, "structure_after_r2SCAN": {"cell_angstrom": [10.5, 10.5, 30.0], "elements": "O Si O O O O Si O O O Si O O O Si O O Si O Si O Si O O O Si O Si Si O Si Si O O O O Si O O O O O Si O O O O O Si Si Si Si O O O O O O O O Si O O Si Si Si O O Si O Si O Hf O O O Hf Hf Hf O O O Hf Hf O O O Hf Hf O O Hf O O O O Hf O O Hf Hf Hf O O O O O O Hf O Hf O O O O O Hf O Hf Hf O Hf O Hf O O O O O O Hf O Hf O O O O O Hf Hf O O O O O O Ho O Ho Ho O Ho O Ho O Ho O O O Ho O O Ho O", "tags": "10101111011001011011101010001011110111000010000100101010010000010110110022222221112212211212111112211222112221112121212121212121221122121211121111111111111111111111", "positions_angstrom": [[9.899, 1.419, 15.607], [9.276, 6.598, 9.116], [2.125, 8.701, 13.165], [2.996, 5.014, 5.399], [9.298, 0.887, 13.256], [5.683, 7.624, 14.55], [2.197, 5.344, 14.994], [1.468, 0.75, 13.573], [1.563, 6.036, 7.13], [8.903, 6.106, 10.661], [1.646, 10.114, 12.442], [9.256, 2.443, 7.684], [2.486, 1.594, 9.124], [6.701, 8.392, 17.204], [8.118, 1.306, 7.573], [8.164, 0.507, 11.072], [9.502, 4.229, 12.779], [5.619, 5.34, 8.67], [4.789, 8.727, 11.415], [4.21, 10.028, 10.72], [7.226, 4.426, 19.124], [3.418, 9.474, 7.653], [7.016, 5.028, 12.242], [8.483, 7.932, 8.598], [7.711, 10.422, 15.249], [4.455, 5.193, 6.102], [5.246, 6.572, 5.74], [1.819, 4.564, 6.467], [9.232, 10.726, 14.749], [4.248, 5.209, 7.76], [6.874, 3.43, 17.836], [1.45, 2.568, 9.975], [1.257, 4.296, 18.673], [2.195, 3.485, 11.218], [0.328, 7.123, 9.063], [5.422, 5.089, 10.233], [9.126, 10.202, 12.057], [4.612, 3.785, 12.333], [0.644, 3.569, 8.971], [4.739, 2.2, 7.816], [10.146, 8.079, 6.689], [4.772, 8.794, 7.078], [10.331, 4.162, 17.858], [6.522, 4.073, 8.151], [7.016, 1.912, 6.539], [3.622, 9.763, 9.256], [6.17, 6.789, 8.198], [5.403, 0.638, 10.706], [5.922, 2.996, 7.06], [5.887, 7.631, 6.825], [6.869, 1.26, 10.501], [8.675, 8.676, 7.172], [2.262, 4.252, 13.708], [8.685, 10.321, 7.221], [0.397, 1.817, 10.897], [0.257, 4.085, 6.364], [2.465, 3.141, 6.988], [8.276, 9.024, 12.659], [2.119, 8.528, 7.506], [7.323, 1.287, 8.987], [10.026, 3.853, 7.817], [3.101, 0.407, 6.92], [5.366, 3.873, 5.8], [5.944, 4.122, 11.446], [0.922, 7.451, 7.569], [8.597, 5.478, 12.152], [8.716, 6.465, 13.428], [9.201, 5.213, 8.217], [3.104, 4.423, 12.222], [6.732, 2.787, 11.045], [3.167, 1.871, 7.668], [7.318, 8.254, 6.335], [10.063, 3.148, 22.971], [8.708, 10.152, 24.431], [3.457, 6.648, 24.441], [8.707, 6.648, 24.433], [10.076, 6.647, 22.964], [7.406, 4.896, 24.07], [10.075, 10.15, 22.962], [10.28, 6.225, 20.876], [2.32, 1.788, 17.043], [9.569, 9.965, 20.84], [2.161, 8.398, 24.071], [7.412, 8.399, 24.062], [9.261, 10.672, 18.137], [8.649, 1.412, 22.481], [6.258, 3.15, 24.499], [8.736, 5.058, 20.401], [7.89, 8.694, 20.573], [3.399, 4.891, 22.49], [9.447, 5.407, 18.428], [2.153, 1.4, 24.078], [1.267, 9.853, 17.406], [2.021, 9.818, 20.614], [4.702, 10.212, 20.836], [7.175, 10.476, 19.998], [3.479, 8.426, 20.311], [1.005, 3.148, 24.5], [5.928, 4.896, 22.686], [1.765, 5.168, 20.502], [5.39, 5.194, 19.826], [4.823, 6.649, 22.968], [0.68, 4.896, 22.688], [6.268, 6.654, 24.491], [3.452, 9.275, 15.757], [1.682, 3.272, 21.122], [3.412, 8.401, 22.487], [5.927, 1.402, 22.686], [4.811, 3.15, 22.978], [4.671, 6.788, 20.871], [3.311, 10.379, 17.3], [5.672, 6.165, 18.056], [6.269, 10.147, 24.492], [9.39, 3.181, 20.816], [5.938, 8.4, 22.674], [7.59, 3.916, 16.521], [7.406, 1.401, 24.07], [3.432, 1.772, 19.329], [4.823, 10.15, 22.97], [10.83, 1.274, 17.295], [3.449, 3.151, 24.459], [2.122, 1.397, 20.729], [8.65, 4.89, 22.482], [5.422, 1.33, 19.747], [1.016, 6.652, 24.495], [0.561, 1.112, 19.532], [3.457, 10.152, 24.442], [5.332, 3.158, 20.772], [0.679, 1.403, 22.687], [3.398, 1.412, 22.492], [7.676, 6.76, 17.859], [7.324, 6.617, 20.384], [2.154, 4.896, 24.077], [8.7, 3.15, 24.45], [8.442, 6.659, 16.105], [0.69, 8.399, 22.678], [2.855, 4.577, 16.286], [8.663, 8.401, 22.477], [9.004, 1.358, 19.851], [3.171, 3.487, 17.852], [8.848, 8.134, 18.966], [1.015, 10.146, 24.494], [3.478, 4.816, 19.437], [0.757, 6.112, 15.066], [3.154, 6.677, 14.948], [5.223, 3.406, 17.921], [9.197, 4.968, 15.019], [2.885, 10.58, 11.511], [0.432, 9.064, 19.291], [1.4, 8.345, 15.103], [10.629, 3.933, 16.323], [7.236, 10.44, 17.318], [1.946, 7.209, 19.908], [7.769, 8.127, 14.462], [3.193, 5.966, 11.972], [4.72, 7.498, 16.418], [3.793, 8.731, 18.37], [9.676, 2.729, 18.285], [5.177, 11.05, 17.836], [4.098, 7.59, 12.971], [7.227, 1.99, 18.62], [0.18, 9.793, 11.725], [0.487, 2.52, 12.837], [9.968, 9.292, 14.953]]}, "notes_on_the_results": {"known_limit": "Where our DFT code holds a lanthanide's 4f shell in the core, it uses pslibrary's PAW files with an added f projector. That projector was set by agreement with VASP, so a repeat in VASP isn't wholly independent. "}, "run_times": ["melt and quench of 2 cells with the learned potential PET-MAD, 64 runs (164 atoms): 2,412 to 5,199 s each on 4 vCPUs (AMD EPYC, Intel Xeon).", "r²SCAN relaxation in our DFT code, 128 runs (164 atoms): 117 to 1,041 s each on 16 vCPUs (AMD EPYC, Intel Xeon).", "HSE06 single point in our DFT code, 4 runs (164 atoms): 493 to 879 s each on 16 vCPUs (AMD EPYC, Intel Xeon)."]}